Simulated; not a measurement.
{"formula": "BaLaAl", "space_group": "Cmcm", "property": "magnetic ground state among collinear orders", "method": {"name": "r²SCAN", "program": "dft", "known_error": "On metals with no moment on V to Ni or in an f shell in our tests, it told rightly whether a magnet has a net moment or is an antiferromagnet in 4 of 7, gave moments to 7 of 18 that have no magnetic order, and made weak magnets' moments several times too large. Its competing phases and elements may have used any of our builds. Put on one zero, their energies agreed within 0.13 meV per atom in nine of ten, but about one magnetic run in fifty ended in another state."}, "notes": ["The moments are spins alone, and a site's is that within a sphere whose radius is about 0.4 of its atom's shortest bond."], "caution": "Some of these results are doubtful; see the notes after them.", "values": {"magnetic_order": "antiferromagnetic", "kind_of_order_is_decided_in_this_method": true, "net_moment_μB_per_formula_unit": 0.0, "site_moments_μB": {"Ba": [0.04, -0.04], "La": [0.14, -0.14], "Al": [0.05, -0.05]}, "list_of_orders": [{"order": "the ground state's order", "energy_meV_per_magnetic_atom": -18.3}, {"order": "parallel spins", "energy_meV_per_magnetic_atom": 0}, {"order": "no moments", "energy_meV_per_magnetic_atom": 52}]}, "structure": {"cell": {"a": 4.693, "b": 24.451, "c": 4.396}, "sites": [["Ba", "4c", 0, 0.1785, 0.25], ["La", "4c", 0, 0.4362, 0.25], ["Al", "4c", 0, 0.032, 0.25]], "relaxed_in": "r²SCAN", "starting_structure": "a calculated one from the Alexandria database"}, "ground_state": {"method": "r²SCAN", "program": "dft", "energy_above_hull_meV_per_atom": 76}, "notes_on_the_results": {"notes": ["By their coarse meshes of k-points, the list's energies can be several meV off.", "Spins are parallel out to 9.39 Å, and opposed in all of the La–La pairs at 9.66 Å and in none at 9.97 Å. The spins form (010) layers 3.1 to 9.1 Å apart, two up and two down. Only some starts reach its moments, and DFT often gives such a metal moments that the real one lacks, so this one's may not be real.", "This is the lowest state found from seven collinear starts. The list's distances and energies, per La, are from rougher runs with fewer k-points, on the structure relaxed from parallel spins. With the two compared states relaxed and with the full k-points, this state lies 5.0 meV per La below the state without moments."]}}